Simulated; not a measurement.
{"formula": "TiVCrMn", "space_group": "P4mm", "property": "plasma frequency and Fermi velocity", "method": {"name": "r²SCAN", "program": "The DFT code and BoltzTraP2 26.3.1", "known_error": "In our tests on 28 metals, its plasma frequencies missed the measured ones by 13% in the median and were mostly too high, most of all in the magnets Fe and FeSn, at 1.7 and 2.6 times the measured."}, "notes": ["BoltzTraP2 interpolated the bands from 324 irreducible k-points. The sums over the Fermi surface are at 300 K, without spin–orbit coupling. The plasma frequency is Drude's, unscreened. All electrons are taken to have one mean free path λ, which isn't calculated. Correlations that make electrons heavier are left out.", "These are the figures of the magnetic order that is given, and can change much with that order.", "The remaining notes are on the crystal's structure and ground state.", "r²SCAN puts the magnetic metals Cr, Fe and Co too low in energy beside many of their compounds, so one that has been made can seem unstable, most of all where that element is among its competing phases.", "r²SCAN can give a metal moments that are too large, or that the real one lacks, and can choose the wrong order."], "structure": {"cell": {"a": 3.018, "c": 6.095}, "sites": [["Ti", "1a", 0, 0, 0], ["V", "1a", 0, 0, 0.5051], ["Cr", "1b", 0.5, 0.5, 0.7368], ["Mn", "1b", 0.5, 0.5, 0.2698]], "relaxed_in": "r²SCAN", "starting_structure": "a calculated one from the Alexandria database"}, "values": {"plasma_frequency_eV": 4.34, "rms_fermi_velocity_1e5_m_per_s": 3.43, "resistivity_times_mean_free_path_1e-16_ohm_m2": 9.88, "lowest_plasma_frequency_eV": 3.63, "highest_plasma_frequency_eV": 4.66, "resistivity_times_mean_free_path_along_best_axis_1e-16_ohm_m2": 8.37, "resistivity_times_mean_free_path_along_worst_axis_1e-16_ohm_m2": 15.4, "spin_polarisation_of_current_percent": -29}, "ground_state": {"method": "r²SCAN", "program": "dft", "energy_above_hull_meV_per_atom": 51, "magnetic_order": "ferrimagnetic"}, "notes_on_the_results": {"notes": ["The plasma frequency is 4.66 eV in the ab plane and 3.63 along c, with a root mean square of 4.34.", "The resistivity times λ is 8.37 × 10⁻¹⁶ Ω m² in the ab plane and 15.4 along c, with a harmonic mean of 9.88.", "The mean plasma frequency is 2.59 eV for the majority spin and 3.49 eV for the minority spin, which add in squares. In these sums the two spins have 0.13 and 0.72 states per eV and atom, with root-mean-square velocities of 5.26 and 2.99 × 10⁵ m/s. With one relaxation time, the current's spin polarisation is 29%, in favour of the minority spin."]}, "run_times": {"this_property": ["r²SCAN single point with band energies, 3 runs (4 atoms, 3,872 k-points, spin-polarised): from 9 s (bands at 126 k-points) to 25 s (bands at 320 k-points) on 16 vCPUs, summing to 44 s.", "BoltzTraP2, band interpolation and Boltzmann transport, 2 runs (4 atoms, 11 bands): 10 s (126 irreducible k-points) and 10 s (324 irreducible k-points) on 4 vCPUs (AMD EPYC).", "Together these used 13 vCPU-minutes."]}}